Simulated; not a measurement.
{"film": "amorphous Al–Sn–Zn oxide (Al:Sn:Zn = 1:2:4)", "defect": "one H in an oxygen vacancy", "series": "Single H atoms in oxygen vacancies in amorphous Al–Sn–Zn oxide (Al:Sn:Zn = 1:2:4), from site to site", "method": "Plane-wave PAW DFT in our DFT code, at the one k-point (¼, ¼, ¼) and at the film's own fixed lattice. r²SCAN found the structures, with the middle of a smooth cutoff at 330 eV in the searches and then at 540 eV. HSE06, DD-PBE0 and HISS are single points at those structures, at 510 eV. DD-PBE0 has 1/ε∞ = 0.287 of exact exchange, by the film's calculated ε∞, and HISS is a double range-separated hybrid. An even number of electrons was relaxed without spin, and then tested for a lower magnetic state in r²SCAN, but in the hybrids only at saddles with a narrow gap. \"HSE06, relaxed\" is no single point, but has each structure converged again in HSE06. At each charge DFT relaxed starting structures about the site, and for a full shell that stayed there a learned potential proposed more. The lowest form at the site was taken, which needn't be the lowest in the cell. Where hops were searched, it then settled, step by step, into any lower minimum that it reaches with its electrons kept, either over less than 0.2 eV or, if that minimum is no hop away, by a way no higher than its lowest hop. Values are for the settled form unless they say otherwise. Only forms with the H on metal were searched, and a hydroxyl beside trapped electrons may lie lower, as one did by 1.1 eV in r²SCAN in a cell of amorphous SnO₂. Further electrons count as the defect's if a metal within 4.2 Å of the H has a good share of them, so their trap may be a new bond beside it. Some starts at −1 moved metals, an O or the H by 1 to 3 Å to make room for one, and how fast such a form arises is unknown. The learned potential followed up only the first round of those starts, and only where that gave a new or lower form. A formation energy has the Fermi level at the conduction edge, counts O from ½O₂ and H from ½H₂ at rest, and has Kumagai and Oba's correction for a charge's images. A level (q/q′) is the Fermi level at which those charges tie. Levels are counted from the same method's conduction edge in the perfect cell, with its atoms at rest, so a negative one is in the gap and a positive one in the band. That edge is at Γ, from a 2×2×2 mesh. Electrons that spread over more than a quarter of the atoms are the band's, and give no value. Atoms' shares and charges, lengths and harmonic wavenumbers are r²SCAN's. A free energy adds the ideal gas and three modes for each atom that comes or goes, and no other change in the film's vibrations or edges. To see whether the glass itself had relaxed, each full shell's form was undone, with any missing O put back in the best of up to 25 holes. A form one hop away wasn't, and may include such a gain. It's the end of one of the lowest few hops, and others may end lower. A metal counts as bonded to O and to H within 2.35 and 2.2 Å for Al, 2.6 and 2.35 Å for Sn and 2.5 and 2.25 Å for Zn. A bond to O is broken or made if it passes that by 0.15 Å on both sides. Coordinates are in Å from the O, the vacant site, the H or the middle of two H.", "film's_making": "The film is modelled by 6 cubic and periodic cells of 165 atoms, with no surface and no hydrogen of their own. They're fully oxidised (Al at +3, Sn at +4, Zn at +2), so no cation dopes them, and they have no carriers. A learned potential cooled each from a melt, at 30 K/ps from 1,900 to 700 K, at no pressure. Its cations began mixed at random, and cells so small can't show whether they would separate. r²SCAN relaxed the cells to zero pressure, though a cube keeps a shear stress, mostly of 1 to 2 GPa, and aged them: it put a vacancy (neutral, and +2) or a proton at each O, or a hydride beside each metal atom, relaxed, undid that and relaxed again, and kept forms that were over 0.04 eV lower with no O–O or metal–metal bond. A wider search can still find lower ones. A sputtered or ALD film isn't made so, and its structure may differ.", "known_errors": "A random sample of defects was repeated, across some tens of amorphous oxides of In or Sn with various other cations. At the same structures, 34 r²SCAN levels differed in VASP by 0.03 eV, and 70 formation energies by 0.05 (root mean squares; 2 and 4% of the gap). From each method's conduction edge, 136 levels lay on average 0.53 eV higher in r²SCAN than in the RPA with G₀W₀'s edge, and 0.38 higher in HSE06 (20 and 14% of G₀W₀'s gap). DD-PBE0's and HISS's differed from the RPA's by 2 and 4% of it (root mean squares), though their gaps are 19 and 23% wider. None of those was a one-electron level, or that of a hydroxyl's own search. The following tests are of the same methods in amorphous In–Ga–Zn oxides, and not in this film. At 34 sites r²SCAN's search was repeated with twice the effort and another seed. Of their 60 forms, 49 kept their energy within 0.05 eV. Seven came out lower, by up to 0.4 eV (about 30% of r²SCAN's gap), and four higher, by up to 0.75. Forms in five compositions were relaxed again in cells eight times as large, in r²SCAN at the lower cutoff and with no new search. Some bare vacancies then gave their electrons to the band, and fell by 0.4 to 1.5 eV (30% of r²SCAN's gap or more), so the small cell can hold forms that a film wouldn't. They were all three neutral ones whose filled level lay within 0.3 eV of the conduction edge, three of 13 from there to 0.7, and seven of nine at +1 within 0.6, but none of 13 deeper forms. With electrons kept at the defect, 39 levels moved by 0.05 eV (root mean square; 4% of that gap), and 81 formation energies by 0.06, but 20 others, in which more than five atoms move over 0.5 Å, by 0.18 (15%). Those tests were made before starts that rearrange the film were added at −1. With about twice the starts, that form's energy then stayed within 0.05 eV at 11 of 16 sites, fell at two, by up to 0.7 eV (about half of r²SCAN's gap), and rose at three, by up to 0.5. In cells eight times as large, 20 forms with two electrons trapped beside one H were relaxed again too. Five of the nine whose filled level lay over r²SCAN's conduction edge or within 0.3 eV of it gave them to the band, but none of 11 deeper ones. With their electrons kept, their levels moved by 0.05 eV (root mean square; 3% of r²SCAN's gap).", "lab_check": "Nothing that this method gives for defects in this film has been checked against measurements. Against six measured amorphous oxides with Sn or Mg, HSE06's gaps were on average 31% too narrow, and HISS's and DD-PBE0's 12 and 15% off (root mean squares). What follows is of the same method in oxides of In, Ga and Zn alone. We found no measured thermodynamic level or formation energy of this defect in an amorphous film, so those and their trends with composition are unchecked. In crystalline ZnO, r²SCAN makes H on an O site a shallow donor, as is observed. Five of hydrogen's harmonic wavenumbers in crystalline ZnO and In₂O₃ were 5.3% from measured ones in r²SCAN (root mean square, with the stretches' anharmonicity taken out), which just misses our bar of 5%. This defect's two were 8% low and 5% high. HSE06's gap of amorphous InGaZnO₄ is 21% under measured ones, and DD-PBE0's and HISS's are 8 to 9% over.", "cell": {"atoms": "Al10 Sn20 Zn40 O95", "side_Å": 12.73, "film's_density_g/cm³": 5.56}, "site": "cell 2, site 161 (SnZn2), an O that was chosen at random, apart from its cell's others", "that_O_in_the_perfect_film": {"its_metals_(and_how_many_O_each_has)": "Zn at 1.95 Å (4 O), Zn at 2.00 Å (5 O), Sn at 2.06 Å (6 O)", "Bader_charge_e": -1.3, "electron's_potential_energy_over_the_mean_at_O_eV": 0.55, "atoms_within_3.5_Å_xyz": "O 0.00 0.00 0.00; Zn 0.44 -1.67 0.90; Zn 0.19 -0.89 -1.78; Sn -1.13 1.60 0.66; O 1.12 2.34 0.78; O -1.89 -0.11 -1.96; Zn 1.71 1.83 -1.35; O -0.52 1.21 2.59; O 1.79 0.18 -2.28; O 1.36 -0.89 2.43; Sn 1.52 1.09 2.27; O -2.91 0.45 0.59; O 0.71 -2.83 -0.81; O -1.21 2.68 -1.04; O -0.88 -3.02 1.30"}, "cell's_gap_eV": {"r²SCAN": 1.48, "HSE06": 2.63, "DD-PBE0": 3.69, "HISS": 3.54, "HSE06, relaxed": 2.71}, "calculated_static_permittivity_in_the_correction": 12.4, "charges": [{"charge": "+1", "starting_structures": "29", "hydrogen_is": "H on metal", "hydrogen": [{"nearest_O_Å": 2.486, "its_metals": "Sn at 1.83 Å (5 O), Zn at 2.24 Å (4 O)", "Bader_charge_e": -0.43}], "from_the_chosen_site_Å": 0.29, "film's_change": {"furthest_move": "Zn by 0.89 Å", "move_over_0.5_Å": "1 Zn", "bonds_broken": "1 Zn–O", "bonds_made": "3 Zn–O"}, "atoms_within_3.5_Å_xyz": "H 0.00 0.00 0.00; Sn -0.90 1.47 0.62; Zn 0.43 -1.20 -1.84; O -1.51 -0.36 -1.94; O 1.38 2.08 0.67; O -2.70 0.31 0.53; O -0.27 1.10 2.57; Zn 1.42 -2.34 0.91; O -1.00 2.54 -1.10; O 1.99 -0.05 -2.21; O 1.58 -1.02 2.32; Sn 1.75 0.96 2.26; Zn 1.98 1.72 -1.54; O 1.02 -2.95 -0.94; O -0.35 -3.16 1.26; Zn -1.48 1.63 -2.63; Sn -3.11 -1.12 -0.95", "H's_wavenumbers_cm⁻¹": [1323, 850, 681], "formation_energy_eV": {"r²SCAN": 2.94, "HSE06": 2.99, "DD-PBE0": 3.46, "HISS": 3.58, "HSE06, relaxed": 3.04}, "of_which_the_images'_correction_in_r²SCAN_eV": 0.1, "to_add_for_a_free_energy_eV": {"for its H, against 0.05 bar of H₂": {"100 °C": 0.29, "250 °C": 0.41}, "note": "Those two gases can't be in equilibrium together. In H₂, water sets a far lower potential for O, which wasn't calculated."}}, {"charge": "0", "starting_structures": "10, of which 9 gave electrons to the conduction band", "hydrogen_is": "H on metal", "hydrogen": [{"nearest_O_Å": 2.682, "its_metals": "Zn at 1.67 Å (3 O), Zn at 1.70 Å (4 O)", "Bader_charge_e": -0.43}], "trapped_electrons": {"of_the_highest_filled_level": "Sn with 4 O has 31% (and gains 0.58 e)"}, "from_the_chosen_site_Å": 0.56, "film's_change": {"furthest_move": "Sn by 1.40 Å", "move_over_0.5_Å": "1 Sn, 2 Zn and 1 O", "bonds_broken": "1 Sn–O and 1 Zn–O", "bonds_made": "3 Zn–O"}, "trapped_electrons'_Kohn–Sham_level_eV": {"r²SCAN": -0.38, "HSE06": -0.97, "DD-PBE0": -1.92, "HISS": -1.52, "HSE06, relaxed": -1.0}, "formation_energy_eV": {"r²SCAN": 4.67, "HSE06": 4.56, "DD-PBE0": 4.6, "HISS": 4.9, "HSE06, relaxed": 4.56}}, {"charge": "−1", "starting_structures": "84, of which 38 gave electrons to the conduction band, 6 trapped their charge elsewhere in the film and 4 went to another place or bonding", "hydrogen_is": "H on metal", "hydrogen": [{"nearest_O_Å": 2.731, "its_metals": "Zn at 1.68 Å (3 O), Zn at 1.71 Å (4 O)", "Bader_charge_e": -0.45}], "trapped_electrons": {"of_the_highest_filled_level": "Sn with 3 O has 33% (and gains 1.00 e)"}, "from_the_chosen_site_Å": 1.26, "film's_change": {"furthest_move": "Zn by 1.31 Å", "move_over_0.5_Å": "3 Zn, 1 Sn and 4 O", "bonds_broken": "2 Sn–O and 6 Zn–O", "bonds_made": "6 Zn–O"}, "atoms_within_3.5_Å_xyz": "H 0.00 0.00 0.00; Zn -0.56 0.18 -1.57; Zn 0.24 -1.31 1.06; O 1.03 1.14 -2.26; O 0.42 -0.11 2.77; O -0.22 -2.71 -0.72; O -2.62 0.62 -1.44; O -1.28 -2.38 1.73; O 0.09 3.01 1.24; Sn 0.63 1.86 2.77; O 2.21 -1.84 1.82; Sn -3.34 -0.59 0.33; O -1.11 -1.04 -3.09", "H's_wavenumbers_cm⁻¹": [1562, 887, 528], "trapped_electrons'_Kohn–Sham_level_eV": {"r²SCAN": -0.35, "HSE06": -0.97, "DD-PBE0": -1.91, "HISS": -1.46, "HSE06, relaxed": -1.01}, "formation_energy_eV": {"r²SCAN": 3.66, "HSE06": 3.28, "DD-PBE0": 2.9, "HISS": 3.36, "HSE06, relaxed": 3.17}, "of_which_the_images'_correction_in_r²SCAN_eV": 0.12, "to_add_for_a_free_energy_eV": {"note": "Those two gases can't be in equilibrium together. In H₂, water sets a far lower potential for O, which wasn't calculated."}}], "level_(+1/−1)_from_the_conduction_edge_eV": {"r²SCAN": 0.36, "HSE06": 0.15, "DD-PBE0": -0.28, "HISS": -0.11, "HSE06, relaxed": 0.06}, "stable_charge_at_the_conduction_edge,_before_any_hop": {"r²SCAN": "+1", "HSE06": "+1", "DD-PBE0": "−1", "HISS": "−1", "HSE06, relaxed": "+1"}, "those_methods_agree_on_it": false, "formation_energy_of_this_site's_vacancy_with_no_H,_before_any_settling_elsewhere,_by_charge_eV": {"+2": {"r²SCAN": 2.92, "HSE06": 3.16, "DD-PBE0": 4.09, "HISS": 4.12, "HSE06, relaxed": 3.26}, "0": {"r²SCAN": 3.22, "HSE06": 2.97, "DD-PBE0": 3.04, "HISS": 3.36, "HSE06, relaxed": 2.97}}, "energy_of_filling_it_from_H₂,_for_each_H,_with_electrons_at_the_conduction_edge_eV": {"from charge 0 to +1": {"r²SCAN": -0.28, "HSE06": 0.01, "DD-PBE0": 0.42, "HISS": 0.21, "HSE06, relaxed": 0.07}, "from charge +2 to +1": {"r²SCAN": 0.02, "HSE06": -0.17, "DD-PBE0": -0.63, "HISS": -0.54, "HSE06, relaxed": -0.22}}, "notes": ["At charge 0, in r²SCAN, the highest filled level lies over the conduction edge or within 0.6 eV of it, so in a larger cell the band may take its electrons.", "At charge 0, the form given is a separate and much higher structure, and not the lowest charge's form with one electron fewer, so no level is taken from it.", "At charge −1, a start whose charge was trapped further off, and so doesn't count as this defect's, lay 0.5 eV lower in the search."], "note_on_the_runs": "A run of rough relaxations has up to four, with the time of all and the steps of the longest.", "run_times": ["rough r²SCAN relaxations of a search, in our DFT code, 50 runs (165 atoms): 51 to 1,487 s each on 4 vCPUs (AMD EPYC, AMD EPYC 9755, Intel Xeon).", "relaxations with a learned potential, and not DFT, 2 runs (165 atoms): 7 to 8 s each on one shared H100.", "r²SCAN relaxation and single point, in our DFT code, 4 runs (165 atoms): 145 to 666 s each on 8 vCPUs (AMD EPYC, AMD EPYC 9755, Intel Xeon).", "single points in HSE06, DD-PBE0, HISS, with the search for lower states, in our DFT code, 4 runs (165 atoms): 37 to 154 s each on one H100.", "HSE06 relaxation and single point, in our DFT code, 4 runs (165 atoms): 21 to 58 s each on one H100.", "r²SCAN force constants by finite differences, in our DFT code, 3 runs (165 atoms): 211 to 451 s each on 8 vCPUs (AMD EPYC 9755, Intel Xeon).", "the molecule O₂ in each method, in our DFT code (2 atoms): 88 s on one H200.", "the molecule H₂ in each method, in our DFT code (2 atoms): 43 s on one H200.", "single points in r²SCAN, HSE06, DD-PBE0, HISS, with the search for lower states, in our DFT code (165 atoms): 121 s on one H100.", "single points in HSE06, with the search for lower states, in our DFT code (165 atoms): 36 s on one H100."]}